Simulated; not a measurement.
{"formula": "Co2PdPt3", "space_group": "P4/mmm", "property": "optical response and colour of a metal", "method": {"name": "r²SCAN", "program": "dft", "known_error": "In our tests on 21 metals, its reflectance near 633 nm missed the measured one by 4 percentage points in the median, but by 19 to 28 in copper, TiN and AuAl₂, and in an earlier test by 38 in VN."}, "notes": ["The spectrum is that of independent particles, without local fields or spin–orbit coupling. The free electrons' damping isn't calculated, but taken as 0.1 eV. The transitions between bands are smeared by 0.1 eV, and their lifetimes, which would smooth peaks and dips, are left out.", "A reflectance is a flat surface's at normal incidence, and the colour is that of its mirror reflection in daylight. They and ε are means over polarisations. The film is free-standing and has that mean ε, and the sunlight is AM1.5G. The sphere is far smaller than the wavelength, and a value for a range is a mean over photon energy.", "These are the figures of the magnetic order that is given, and can change much with that order. The plasma energy and colour can be far off if the moments are false.", "The lowest plasmon is taken as the first energy at which ε₁ rises through zero with an ε₂ under 2, or under 5 if that zero is sharp.", "The remaining notes are on the crystal's structure and ground state.", "r²SCAN puts the magnetic metals Cr, Fe and Co too low in energy beside many of their compounds, so one that has been made can seem unstable, most of all where that element is among its competing phases.", "r²SCAN can give a metal moments that are too large, or that the real one lacks, and can choose the wrong order."], "structure": {"cell": {"a": 2.705, "c": 11.412}, "sites": [["Co", "2g", 0, 0, 0.3378], ["Pd", "1a", 0, 0, 0], ["Pt", "1d", 0.5, 0.5, 0.5], ["Pt", "2h", 0.5, 0.5, 0.1821]], "relaxed_in": "r²SCAN", "starting_structure": "a calculated one from the Alexandria database"}, "values": {"unscreened_plasma_energy_of_free_electrons_eV": 6.69, "least_unscreened_plasma_energy_over_polarisations_eV": 5.23, "polarisation_of_plasmon_and_onset": "across c", "lowest_plasmon_eV": null, "interband_onset_eV": null, "reflectance_percent": {"450 nm": 65, "550 nm": 69, "633 nm": 70, "650 nm": 71}, "permittivity_at_633_nm": {"ε1": -15, "ε2": 25}, "interband_ε2": {"0.5 eV": 93, "0.75 eV": 63, "1 eV": 53, "1.25 eV": 38, "1.5 eV": 35, "2 eV": 24, "3 eV": 13, "5 eV": 5.5}, "plasmonic_quality_−ε1/ε2_at_633_nm": 0.61, "colour_CIELAB": {"L*": 86, "a*": 0, "b*": 3, "C*": 3}, "sunlight_absorbed_by_an_opaque_piece_percent": 27, "daylight_through_a_10_nm_film_percent": 17, "width_of_hyperbolic_range_eV": 0.0, "absorption_of_a_small_sphere_in_water_um2_per_um3": {"400 to 700 nm": 12, "700 to 1350 nm": 3.0}, "mean_interband_ε2_from_800_to_2500_nm": 54}, "ground_state": {"method": "r²SCAN", "program": "dft", "energy_above_hull_meV_per_atom": 1, "magnetic_order": "ferromagnetic"}, "notes_on_the_results": {"notes": ["The free electrons' plasma energy is 6.69 eV (7.3 across c and 5.2 along c). The plasmon is given for light polarised across c, where the crystal conducts best. That polarisation's ε₁ first rises through zero at 8.13 eV, but with an ε₂ of 3.1 that is too damped to count as a plasmon. With such a loss a zero counts only if its width is under a fifth of its energy, and this one's width is 4.97 eV. That polarisation has no plasmon up to 24 eV.", "For light polarised across c, the ε₂ of the transitions between bands is already over 1 at 0.3 eV, the lowest energy that is looked at, so no onset is given.", "The absorption of a small sphere of it in water has no strong, clear peak between 0.5 and 5 eV, but rises to 97 μm² per μm³ by 5 eV. The sphere's plasmon needs ε₁ near −3.5 and a small ε₂.", "From 7.22 eV to 8 eV, the highest that is looked at, ε₁ is negative for one polarisation and positive for another. But to count as hyperbolic it has to be larger in size than ε₂ in both, and no such range is 0.05 eV wide. Within that stretch it comes nearest at 7.76 eV, where ε is −0.47 + 3.6i across c and 0.49 + 3.4i along c."]}, "run_times": {"this_property": ["r²SCAN single point with independent-particle optics (6 atoms, 1,296 k-points, 57 empty bands, k·p interpolation between the k-points, spin-polarised): 63 min on 4 vCPUs (AMD EPYC)."]}}